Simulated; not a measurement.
{"formula": "Sc4RhCu3", "space_group": "Pmmm", "property": "relaxed structure and formation energy", "method": {"name": "r²SCAN", "program": "dft", "known_error": "On alloys and other crystals with few anions or none in our tests, it missed measured formation enthalpies by 0.05 eV per atom and volumes by 1.5% on average. Its competing phases and elements may have used one too. Put on one zero, their energies agreed within 0.13 meV per atom in nine of ten, but about one magnetic run in fifty ended in another state."}, "notes": ["A learned potential took the relaxation's first steps, and DFT finished it. No distortion of lower symmetry was looked for, except any that an order of spins or orbitals brings, so the crystal may be unstable against one.", "The hull is built from a list of measured and predicted phases of these elements, in the same method. Most of those were relaxed by a learned potential and then loosely by DFT, which in a few left the potential's cell as it was.", "In our tests the cohesive energies of 22 transition metals missed by 0.4 eV per atom on average, and a compound carries its elements' errors in proportion.", "The states at the Fermi level are averaged over about 0.1 eV.", "A label such as Sc1 counts that element's sites, in the structure's order.", "The formation energy is relative to hcp Sc (ferromagnetic in r²SCAN, unlike the real metal; the moments lower it by about 40 meV per atom), fcc Rh and fcc Cu.", "Our list of phases has no other structure of this formula, so none was compared."], "structure": {"cell": {"a": 3.218, "b": 4.575, "c": 9.163}, "sites": [["Sc", "1a", 0, 0, 0], ["Sc", "1c", 0, 0, 0.5], ["Sc", "2r", 0, 0.5, 0.2476], ["Rh", "1f", 0.5, 0.5, 0], ["Cu", "1h", 0.5, 0.5, 0.5], ["Cu", "2s", 0.5, 0, 0.2499]], "relaxed_in": "r²SCAN", "before_relaxation": {"source": "a calculated one from the Alexandria database", "space_group": "Pmmm", "cell": {"a": 3.282, "b": 4.584, "c": 9.168}, "sites": [["Sc", "1a", 0, 0, 0], ["Sc", "1c", 0, 0, 0.5], ["Sc", "2r", 0, 0.5, 0.2462], ["Rh", "1f", 0.5, 0.5, 0], ["Cu", "1h", 0.5, 0.5, 0.5], ["Cu", "2s", 0.5, 0, 0.2505]]}}, "values": {"formation_energy_eV_per_atom": -0.463, "energy_above_hull_meV_per_atom": 8, "cohesive_energy_eV_per_atom": 4.62, "band_gap_eV": 0.0, "states_at_fermi_level_per_eV_per_atom": 0.69, "unenhanced_sommerfeld_coefficient_mJ_per_K2_per_mol_of_atoms": 1.63, "density_g_per_cm3": 5.83, "volume_Å3_per_atom": 16.86, "magnetic_order": "none", "dimensions_of_bonding": 3, "is_polar": false, "nearest_neighbours_Å": {"Sc–Rh": 2.78, "Sc–Cu": 2.8}, "neighbours": {"Sc1": "4 Rh at 2.80 Å, 4 Cu at 2.80 Å and 6 Sc at 3.22 Å", "Sc2": "8 Cu at 2.80 Å and 6 Sc (2 at 3.22 and 4 at 3.25 Å)", "Sc3": "2 Rh at 2.78 Å, 6 Cu (4 at 2.80 and 2 at 2.82 Å) and 6 Sc (4 at 3.22 and 2 at 3.25 Å)", "Rh": "8 Sc (4 at 2.78 and 4 at 2.80 Å), 2 Rh at 3.22 Å and 4 Cu at 3.24 Å", "Cu1": "8 Sc (4 at 2.80 and 4 at 2.82 Å) and 6 Cu (2 at 3.22 and 4 at 3.24 Å)", "Cu2": "8 Sc at 2.80 Å, 4 Cu (2 at 3.22 and 2 at 3.24 Å) and 2 Rh at 3.24 Å"}, "lowest_mixture_of_other_formulas": [{"formula": "ScCu", "space_group": "Pm-3m", "share_of_atoms": 0.5, "formation_energy_eV_per_atom": -0.27, "structure_is_from": "the Materials Project"}, {"formula": "Sc2RhCu", "space_group": "Pmma", "share_of_atoms": 0.5, "formation_energy_eV_per_atom": -0.671, "structure_is_from": "Alexandria"}], "energy_above_that_mixture_meV_per_atom": 8}, "notes_on_the_results": {"notes": ["The relaxed crystal is itself among the listed phases, one from Alexandria.", "Weak moments appear on a coarse mesh of k-points, but not on the finest."]}, "run_times": {"relaxation_and_ground_state": ["The learned potential PET-MAD, first guess at the structure, which DFT may not use (8 atoms): 13 s on 4 vCPUs (AMD EPYC).", "r²SCAN single point, 5 runs (8 atoms): from 11 s (64 k-points, spin-polarised) to 27 s (640 k-points) on 4 vCPUs (AMD EPYC), summing to 92 s.", "r²SCAN single point, 2 runs (8 atoms, 640 k-points, spin-polarised): 16 to 23 s each on 16 vCPUs (AMD EPYC).", "r²SCAN relaxation, 4 runs (8 atoms, 4 steps): from 11 s (640 k-points) to 36 s (640 k-points, spin-polarised) on 16 vCPUs (AMD EPYC), summing to 81 s.", "r²SCAN single point with band energies (8 atoms, 324 k-points, bands at 269 k-points): 14 s on 16 vCPUs (AMD EPYC).", "Together these used 43 vCPU-minutes."]}}